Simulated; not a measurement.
{"formula": "BaLaGe", "space_group": "P4/nmm", "property": "electric field gradients and quadrupole couplings", "method": {"name": "r²SCAN", "program": "dft", "known_error": "In our tests on 74 crystals, none a known magnet or with a U, 83 quadrupole couplings lay typically 10% from the measured ones, but small ones can be far off, and in four salts with nearly degenerate d orbitals Fe's Mössbauer splittings were mostly 1.6 to 3 times too large."}, "notes": ["The gradients are for atoms at rest. Vzz is the tensor's principal value of largest size. A coupling is the size of eQVzz/h, for the isotope's tabulated quadrupole moment Q (Stone, IAEA, INDC(NDS)-0833, 2021).", "The gradients are those of the magnetic state, whose order, uneven filling of the orbitals or slight distortion can give a site a gradient or an asymmetry that the structure's symmetry forbids. Where it makes a site's atoms differ, the largest is given. An NQR line leaves out the hyperfine field of that order, which would split it.", "The remaining notes are on the crystal's structure and ground state.", "r²SCAN can give a metal moments that are too large, or that the real one lacks, and can choose the wrong order."], "caution": "Some of these results are doubtful; see the notes after them.", "structure": {"origin_choice": 2, "cell": {"a": 4.942, "c": 8.691}, "sites": [["Ba", "2c", 0.25, 0.25, 0.3669], ["La", "2a", 0.75, 0.25, 0], ["Ge", "2c", 0.25, 0.25, 0.764]], "relaxed_in": "r²SCAN", "starting_structure": "a calculated one from the Alexandria database"}, "values": {"sites": {"Ba": {"Vzz_1e21_V_per_m2": 0.41, "asymmetry": 0.09, "isotope": "137Ba", "quadrupole_coupling_size_MHz": 2.37, "highest_NQR_line_MHz": 1.18}, "La": {"Vzz_1e21_V_per_m2": -11.3, "asymmetry": 0.02, "Vzz_axis": "along c", "isotope": "139La", "quadrupole_coupling_size_MHz": 56.2, "highest_NQR_line_MHz": 12.0}, "Ge": {"Vzz_1e21_V_per_m2": 1.43, "asymmetry": 0.12, "isotope": "73Ge", "quadrupole_coupling_size_MHz": 6.8, "highest_NQR_line_MHz": 1.13}}}, "ground_state": {"method": "r²SCAN", "program": "dft", "energy_above_hull_meV_per_atom": 67, "magnetic_order": "antiferromagnetic", "kind_of_order_is_decided_in_this_method": false}, "notes_on_the_results": {"notes": ["At Ba and Ge, a coarser mesh of k-points may change the gradient by up to a quarter, or by 0.04 × 10²¹ V/m² where it is small.", "The remaining notes are on the crystal's structure and ground state.", "The crystal's relaxation began in space group Pmmn with 6 atoms in the primitive cell, and ended within 0.03 Å of the higher symmetry of space group P4/nmm.", "The magnetic order is undecided, since the lowest states are too close to rank with confidence."]}, "run_times": {"this_property": ["r²SCAN single point with electric field gradients, 2 runs (12 atoms, spin-polarised): 29 s (196 k-points) and 56 s (462 k-points) on 16 vCPUs (AMD EPYC)."]}}